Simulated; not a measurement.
{"series": "H on the dangling bonds in a stack of SiO₂ on Ge(001)", "what_changes": "the site", "about": "These values are gathered from the members' own records, and the series may have further members that aren't given here. A pair of members is compared in the methods that have both. The methods disagree on it if two put it in opposite orders, each by more than any stated margin, and it's otherwise too close to tell if one is within that margin. Signs are counted likewise. A percentage is null where the mean size is within the margin. Agreement between methods doesn't show that they're right.", "quantities": [{"quantity": "the binding energy against the free atoms or radicals, in eV, with the Fermi level at mid-gap in Ge", "methods_and_checks": ["Plane-wave PAW DFT, with waves that fade out about a cutoff of 510 eV and end at 561, the one k-point (¼, ¼, ¼) and 0.01 eV of Gaussian smearing. The meta-GGA r²SCAN and the screened hybrid HSE06 each relaxed all the atoms, at a fixed lattice. The learned potential PET-MAD proposed the forms. Each defect is in its lowest held charge, and a group such as OH is whole unless a note says otherwise. A layer's band edges are calculated apart, in the same functional on a k-mesh, and lined up by the potential at its inner atoms. They are the bulk material's, and lack a thin layer's confinement, though a monolayer's are those of the lone sheet. A crystal's have r²SCAN's shift from spin–orbit coupling, which nothing else has, and a glass's lie in the tails of its bands. Against 10 measured activation energies of H₂'s reaction with dangling bonds and of the H's loss, with zero-point terms, HSE06 was 0.35 eV off on average (16% of their size). That missed our marks, but beat predicting no change between like cases. The others' mean misses were: HISS 0.36 eV (17%), r²SCAN 0.39 eV (18%). At the Si and Ge of a channel, its barriers counted from H₂ in the gas were on average 0.33 eV too low (21%), and its energies to free an H atom 0.48 eV too high (18%). Some of the measured barriers count from H₂ dissolved in the oxide, which could move that first error by 0.1 eV (6%) either way. Those are all in Si, SiGe, SiC or SiO₂, and no other material's, passivant's or step's energy was checked. r²SCAN's anharmonic X–H stretches were on average 2.6% from 12 measured ones, some of them on free surfaces. That failed our check, as it did no better between like cases than predicting no change. Against 10 measured levels of dangling bonds at Si and SiC under SiO₂, HSE06 was 0.58 eV off on average (28% of the gap). That failed our check, as it did no better between like cases than predicting no change. On Si its +1/0 levels were on average 0.31 eV too low (28%), and its 0/−1 levels 0.13 eV too high (12%). On SiC those of a C adatom over a second-layer C, which may not be the measured centre, were 2.01 eV too high (62%). Against 46 measured levels of main-group defects in bulk crystals, placed in the middle of such stacks' channels, HSE06 gave a value for 43, and was 0.13 eV off on average (7% of the gap). That missed our marks, but beat predicting no change between like cases. Against 24 measured levels of transition metals placed likewise, HSE06 was 0.18 eV off on average (13% of the gap). That passed our check. Against 9 measured levels in insulators, which are less surely assigned, HSE06 gave a value for 7, and was 0.54 eV off on average (8% of the insulator's calculated gap), mostly too low. That missed our marks, but beat predicting no change between like cases. Against 36 measured valence offsets at insulators, HSE06 was 0.73 eV off on average (36% of their size), mostly too low. That missed our marks, but beat predicting no change between like cases. HSE06's isotropic hyperfine couplings were a median of 22% from 9 measured ones. That missed our marks, but beat predicting no change between like cases."], "members": [{"member": "a dangling bond on Ge, backed by three Ge, at H97, 0.7 Å into the Ge from interface 1, Ge(001) under SiO₂", "note": "At mid-gap HSE06 has the charge −1 when bare, and 0 with the passivant.", "HSE06": 2.72, "HISS": 2.96, "r²SCAN": 2.74}, {"member": "a dangling bond on Ge, backed by three Ge, at H99, 1.0 Å into the Ge from interface 2, Ge(001) under SiO₂", "note": "At mid-gap HSE06 has the charge −1 when bare, and 0 with the passivant.", "HSE06": 2.69, "HISS": 2.93, "r²SCAN": 2.72}, {"member": "a dangling bond on Ge, backed by two Ge and one O, at H98, 0.6 Å into the Ge from interface 1, Ge(001) under SiO₂", "note": "At mid-gap HSE06 has the charge −1 when bare, and 0 with the passivant.", "HSE06": 2.83, "HISS": 3.09, "r²SCAN": 2.84}, {"member": "a dangling bond on Si, backed by two O and one Ge, at H101, 1.1 Å into the amorphous SiO₂ from interface 2, Ge(001) under SiO₂", "note": "At mid-gap HSE06 has the charge +1 when bare, and 0 with the passivant. Bare: In r²SCAN charge 0 lies 0.57 eV lower, by its relaxation alone, once the defect has moved to a site nearby, which isn't counted here.", "HSE06": 2.88, "HISS": 2.99, "r²SCAN": 2.9}], "agreement": {"margin": 0.05, "all methods": {"on_each_member's_sign": {"agree": 4, "disagree": 0}, "on_each_pair's_order": {"agree": 3, "disagree": 1, "too_close_to_tell": 2}}, "HISS against HSE06": {"on_each_member's_sign": {"agree": 4, "disagree": 0}, "on_each_pair's_order": {"agree": 3, "disagree": 0, "too_close_to_tell": 3}, "mean_difference": 0.213, "mean_absolute_difference_as_percent_of_the_mean_size": 7.6, "mean_absolute_difference_in_changes_between_members_as_percent_of_their_mean_size": 66.2}, "r²SCAN against HSE06": {"on_each_member's_sign": {"agree": 4, "disagree": 0}, "on_each_pair's_order": {"agree": 4, "disagree": 0, "too_close_to_tell": 2}, "mean_difference": 0.02, "mean_absolute_difference_as_percent_of_the_mean_size": 0.7, "mean_absolute_difference_in_changes_between_members_as_percent_of_their_mean_size": 8.8}}}, {"quantity": "the energy that passivation takes up, in eV, with atoms exchanged with their elements and the Fermi level at mid-gap in Ge", "methods_and_checks": ["Plane-wave PAW DFT, with waves that fade out about a cutoff of 510 eV and end at 561, the one k-point (¼, ¼, ¼) and 0.01 eV of Gaussian smearing. The meta-GGA r²SCAN and the screened hybrid HSE06 each relaxed all the atoms, at a fixed lattice. The learned potential PET-MAD proposed the forms. Each defect is in its lowest held charge, and a group such as OH is whole unless a note says otherwise. A layer's band edges are calculated apart, in the same functional on a k-mesh, and lined up by the potential at its inner atoms. They are the bulk material's, and lack a thin layer's confinement, though a monolayer's are those of the lone sheet. A crystal's have r²SCAN's shift from spin–orbit coupling, which nothing else has, and a glass's lie in the tails of its bands. Against 10 measured activation energies of H₂'s reaction with dangling bonds and of the H's loss, with zero-point terms, HSE06 was 0.35 eV off on average (16% of their size). That missed our marks, but beat predicting no change between like cases. The others' mean misses were: HISS 0.36 eV (17%), r²SCAN 0.39 eV (18%). At the Si and Ge of a channel, its barriers counted from H₂ in the gas were on average 0.33 eV too low (21%), and its energies to free an H atom 0.48 eV too high (18%). Some of the measured barriers count from H₂ dissolved in the oxide, which could move that first error by 0.1 eV (6%) either way. Those are all in Si, SiGe, SiC or SiO₂, and no other material's, passivant's or step's energy was checked. r²SCAN's anharmonic X–H stretches were on average 2.6% from 12 measured ones, some of them on free surfaces. That failed our check, as it did no better between like cases than predicting no change. Against 10 measured levels of dangling bonds at Si and SiC under SiO₂, HSE06 was 0.58 eV off on average (28% of the gap). That failed our check, as it did no better between like cases than predicting no change. On Si its +1/0 levels were on average 0.31 eV too low (28%), and its 0/−1 levels 0.13 eV too high (12%). On SiC those of a C adatom over a second-layer C, which may not be the measured centre, were 2.01 eV too high (62%). Against 46 measured levels of main-group defects in bulk crystals, placed in the middle of such stacks' channels, HSE06 gave a value for 43, and was 0.13 eV off on average (7% of the gap). That missed our marks, but beat predicting no change between like cases. Against 24 measured levels of transition metals placed likewise, HSE06 was 0.18 eV off on average (13% of the gap). That passed our check. Against 9 measured levels in insulators, which are less surely assigned, HSE06 gave a value for 7, and was 0.54 eV off on average (8% of the insulator's calculated gap), mostly too low. That missed our marks, but beat predicting no change between like cases. Against 36 measured valence offsets at insulators, HSE06 was 0.73 eV off on average (36% of their size), mostly too low. That missed our marks, but beat predicting no change between like cases. HSE06's isotropic hyperfine couplings were a median of 22% from 9 measured ones. That missed our marks, but beat predicting no change between like cases."], "members": [{"member": "a dangling bond on Ge, backed by three Ge, at H97, 0.7 Å into the Ge from interface 1, Ge(001) under SiO₂", "note": "At mid-gap HSE06 has the charge −1 when bare, and 0 with the passivant.", "HSE06": -0.46, "HISS": -0.69, "r²SCAN": -0.41}, {"member": "a dangling bond on Ge, backed by three Ge, at H99, 1.0 Å into the Ge from interface 2, Ge(001) under SiO₂", "note": "At mid-gap HSE06 has the charge −1 when bare, and 0 with the passivant.", "HSE06": -0.42, "HISS": -0.67, "r²SCAN": -0.38}, {"member": "a dangling bond on Ge, backed by two Ge and one O, at H98, 0.6 Å into the Ge from interface 1, Ge(001) under SiO₂", "note": "At mid-gap HSE06 has the charge −1 when bare, and 0 with the passivant.", "HSE06": -0.57, "HISS": -0.83, "r²SCAN": -0.5}, {"member": "a dangling bond on Si, backed by two O and one Ge, at H101, 1.1 Å into the amorphous SiO₂ from interface 2, Ge(001) under SiO₂", "note": "At mid-gap HSE06 has the charge +1 when bare, and 0 with the passivant. Bare: In r²SCAN charge 0 lies 0.57 eV lower, by its relaxation alone, once the defect has moved to a site nearby, which isn't counted here.", "HSE06": -0.61, "HISS": -0.73, "r²SCAN": -0.57}], "agreement": {"margin": 0.05, "all methods": {"on_each_member's_sign": {"agree": 4, "disagree": 0}, "on_each_pair's_order": {"agree": 3, "disagree": 1, "too_close_to_tell": 2}}, "HISS against HSE06": {"on_each_member's_sign": {"agree": 4, "disagree": 0}, "on_each_pair's_order": {"agree": 3, "disagree": 0, "too_close_to_tell": 3}, "mean_difference": -0.215, "mean_absolute_difference_as_percent_of_the_mean_size": 41.7, "mean_absolute_difference_in_changes_between_members_as_percent_of_their_mean_size": 64.7}, "r²SCAN against HSE06": {"on_each_member's_sign": {"agree": 4, "disagree": 0}, "on_each_pair's_order": {"agree": 4, "disagree": 0, "too_close_to_tell": 2}, "mean_difference": 0.05, "mean_absolute_difference_as_percent_of_the_mean_size": 9.7, "mean_absolute_difference_in_changes_between_members_as_percent_of_their_mean_size": 14.7}}}]}